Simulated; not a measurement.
{"formula": "PrCu3Mn4O12", "space_group": "Im-3", "property": "band gap", "method": {"name": "HSE06, without phonons or spin–orbit coupling", "program": "our DFT code", "known_error": "In our tests HSE06 and r²SCAN disagreed on which magnets are half-metals, as on Co₂MnSi and Co₂FeSi, and we have no test of one spin's gap against measurement."}, "notes": ["HSE06 exaggerates a metal's splitting of the spins, and can make a half-metal of one that really has no such gap, or no moments.", "The calculation keeps the crystal's symmetry, so it could miss a gap that needs orbitals or charges to order, or atoms to pair.", "The remaining notes are on the crystal's structure and ground state.", "Pr is calculated as trivalent, with its 4f electrons held in the core, so their moment and levels are left out. Its PAW file is pslibrary's, regenerated with an added f projector that was set by agreement with VASP.", "r²SCAN binds monovalent Cu in oxides too weakly against divalent Cu and the metal, by about 0.1 eV for each Cu atom in our test against measurement. So it makes Cu₂O unstable against CuO and Cu, though the real one is stable.", "r²SCAN+U can choose the wrong magnetic order, or give one to a crystal that really has none."], "caution": "The crystal's structure or ground state is in some doubt; see the notes after the results.", "structure": {"cell": {"a": 7.306}, "sites": [["Pr", "2a", 0, 0, 0], ["Cu", "6b", 0, 0.5, 0.5], ["Mn", "8c", 0.25, 0.25, 0.25], ["O", "24g", 0, 0.1801, 0.3017]], "relaxed_in": "r²SCAN+U (U = 1.7 eV on Mn)", "starting_structure": "a calculated one from the Materials Project"}, "values": {"band_gap_eV": 0.0, "gap_of_one_spin_eV": 3.33, "sizes_of_the_largest_moments_within_atomic_spheres_μB": {"Mn": 2.92, "Cu": 0.73}}, "ground_state": {"method": "r²SCAN+U", "program": "our DFT code", "energy_above_hull_meV_per_atom": 3, "band_gap_eV": 0.0, "magnetic_order_without_4f_moments": "ferrimagnetic"}, "notes_on_the_results": {"notes": ["It is a half-metal in HSE06: the minority spin has a gap of 3.33 eV, with the Fermi level about 1.6 eV above the gap's lower edge.", "In r²SCAN+U it is a half-metal too.", "The remaining notes are on the crystal's structure and ground state.", "The crystal comes out as a metal with its U, which suits insulators: a U favours moments, and an order of charges or orbitals that would open a gap can be missed."]}, "run_times": {"this_property": ["Our DFT code, HSE06 single point with band energies, 2 runs (20 atoms, 5×5×5 k-mesh, bands at 4 k-points, spin-polarised): 6.0 to 7.0 min each on 16 vCPUs (AMD EPYC).", "Our DFT code, PBEsol+U single point, 6 runs (20 atoms, 3×3×3 k-mesh, spin-polarised): 10 to 22 s each on 4 vCPUs (AMD EPYC), summing to 1.7 min.", "Our DFT code, PBEsol+U search for the lowest filling of the orbitals (20 atoms, 3×3×3 k-mesh, spin-polarised, light settings): 8 s on 4 vCPUs (AMD EPYC).", "Together these used 3.6 vCPU-hours."]}}